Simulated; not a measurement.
{"formula": "Pt5ZnAl2", "space_group": "Cmmm", "property": "optical response and colour of a metal", "method": {"name": "r²SCAN", "program": "dft", "known_error": "In our tests on 21 metals, its reflectance near 633 nm missed the measured one by 4 percentage points in the median, but by 19 to 28 in copper, TiN and AuAl₂, and in an earlier test by 38 in VN."}, "notes": ["The spectrum is that of independent particles, without local fields or spin–orbit coupling. The free electrons' damping isn't calculated, but taken as 0.1 eV. The transitions between bands are smeared by 0.1 eV, and their lifetimes, which would smooth peaks and dips, are left out.", "A reflectance is a flat surface's at normal incidence, and the colour is that of its mirror reflection in daylight. They and ε are means over polarisations. The film is free-standing and has that mean ε, and the sunlight is AM1.5G. The sphere is far smaller than the wavelength, and a value for a range is a mean over photon energy.", "The lowest plasmon is taken as the first energy at which ε₁ rises through zero with an ε₂ under 2, or under 5 if that zero is sharp. The strongest peak of energy loss can lie far higher. Over 8 eV ε₁ often grazes zero, so the plasmon can be many eV wide, and another zero could have counted. Its energy hasn't been tested against measurement."], "structure": {"cell": {"a": 7.35, "b": 7.985, "c": 3.946}, "sites": [["Pt", "2a", 0, 0, 0], ["Pt", "4e", 0.25, 0.25, 0], ["Pt", "4h", 0.28, 0, 0.5], ["Zn", "2b", 0.5, 0, 0], ["Al", "4j", 0, 0.2243, 0.5]], "relaxed_in": "r²SCAN", "starting_structure": "a calculated one, made by putting other elements into a structure from the Materials Project or the Crystallography Open Database and relaxing it with the learned potential PET-OMat"}, "values": {"unscreened_plasma_energy_of_free_electrons_eV": 3.12, "least_unscreened_plasma_energy_over_polarisations_eV": 2.82, "polarisation_of_plasmon_and_onset": "along a", "lowest_plasmon_eV": 18.32, "interband_onset_eV": null, "reflectance_percent": {"450 nm": 59, "550 nm": 56, "633 nm": 57, "650 nm": 58}, "permittivity_at_633_nm": {"ε1": 0.92, "ε2": 26}, "interband_ε2": {"0.5 eV": 18, "0.75 eV": 22, "1 eV": 38, "1.25 eV": 41, "1.5 eV": 38, "2 eV": 25, "3 eV": 17, "5 eV": 7.5}, "colour_CIELAB": {"L*": 80, "a*": 1, "b*": -2, "C*": 2}, "sunlight_absorbed_by_an_opaque_piece_percent": 42, "daylight_through_a_10_nm_film_percent": 17, "width_of_hyperbolic_range_eV": 0.0, "absorption_of_a_small_sphere_in_water_um2_per_um3": {"400 to 700 nm": 12, "700 to 1350 nm": 3.2}, "mean_interband_ε2_from_800_to_2500_nm": 33}, "ground_state": {"method": "r²SCAN", "program": "dft", "energy_above_hull_meV_per_atom": 4, "magnetic_order": "none"}, "notes_on_the_results": {"notes": ["The free electrons' plasma energy is 3.12 eV (3.6 along a, 2.8 along b and 2.8 along c). The plasmon is given for light polarised along a, where the crystal conducts best. That polarisation's ε₁ first rises through zero at 0.58 eV, but with an ε₂ of 22 that is too damped to count as a plasmon. The lowest zero that is sharp, or has little loss, is the plasmon at 18.32 eV.", "Up to 8 eV, the mean ε₂ of the transitions between bands has a local peak of 42 at 1.2 eV. For light polarised along a, the ε₂ of the transitions between bands is already over 1 at 0.3 eV, the lowest energy that is looked at, so no onset is given. A clear window, in which it stays under 1 just above the plasmon, is looked for only where the plasmon lies under 5 eV.", "At 633 nm, by axis, ε is 0.92 + 26i along a, 2.5 + 25i along b and −0.64 + 26i along c. Depending on the polarisation, it reflects 57% along a, 56% along b and 58% along c, a contrast of 3 points by the unrounded values.", "The absorption of a small sphere of it in water has no strong, clear peak between 0.5 and 5 eV, but rises to 58 μm² per μm³ by 5 eV. The sphere's plasmon needs ε₁ near −3.5 and a small ε₂.", "From 4.52 eV to 5.43 eV, ε₁ is negative for one polarisation and positive for another, and that is the widest of several such stretches. But to count as hyperbolic it has to be larger in size than ε₂ in both, and no such range is 0.05 eV wide. Within that stretch it comes nearest at 4.86 eV, where ε is 0.34 + 7.4i along a, −0.14 + 8.1i along b and −0.32 + 7.6i along c."]}, "run_times": {"this_property": ["r²SCAN single point with independent-particle optics (8 atoms, 512 k-points, 117 bands, k·p interpolation between the k-points): 1.9 min on 4 vCPUs (AMD EPYC)."]}}